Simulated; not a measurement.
{"material": "amorphous Ga₅₀Zn₅₀ oxide", "nominal_atomic_percent": {"Ga": 22.22, "O": 55.56, "Zn": 22.22}, "how_its_cells_were_made": "The learned potential PET-MAD-S 1.6 cooled 6 melts of about 99 atoms (starting temperature 2900 to 3300 K) at 64 to 72 K/ps, with its pressure corrected to DFT's, to 45% of their starting temperature, and then to 300 K in a few ps. VASP, in r²SCAN+rVV10 without spin, then relaxed each glass's atoms and volume at 0 K. Springs kept the hot anions from pairing. So fast a quench leaves more disorder than a real glass has, and the composition may really crystallise or unmix.", "cell": "Number 2 of 6. One cell's values scatter about the glass's.", "atoms_in_the_cell": {"Ga": 22, "O": 55, "Zn": 22}, "structure": {"method": "A learned potential's quench, last relaxed in r²SCAN+rVV10 by our DFT code.", "cubic_cell_side_angstrom": 10.675, "positions_angstrom": {"Ga": [[9.8, 4.37, 1.88], [8.77, 6.62, 4.02], [0.09, 7.18, 1.48], [3.0, 2.73, 8.44], [5.25, 2.75, 6.24], [7.79, 3.24, 6.73], [6.94, 4.36, 0.73], [0.53, 8.89, 3.94], [2.22, 8.47, 6.69], [10.42, 8.47, 9.18], [5.94, 7.32, 0.22], [0.15, 3.45, 7.78], [8.6, 0.73, 5.35], [1.97, 3.75, 0.47], [5.66, 0.57, 3.81], [5.52, 8.14, 7.84], [3.08, 6.31, 0.79], [4.7, 3.21, 1.87], [6.75, 1.27, 0.8], [2.42, 5.84, 8.64], [4.21, 5.84, 6.08], [0.76, 0.67, 5.62]], "O": [[8.89, 2.08, 4.02], [10.22, 3.4, 9.49], [6.67, 3.6, 5.31], [7.89, 10.64, 1.52], [9.03, 4.83, 3.52], [9.51, 3.73, 6.51], [4.76, 1.24, 5.23], [1.14, 2.1, 4.5], [7.9, 1.46, 9.85], [9.71, 5.85, 0.84], [7.06, 7.32, 3.78], [4.39, 1.73, 7.76], [1.56, 5.4, 10.35], [1.05, 4.89, 4.8], [6.11, 1.9, 2.6], [1.82, 6.82, 2.08], [3.49, 6.99, 9.76], [5.57, 6.37, 7.24], [9.97, 0.83, 6.7], [0.03, 1.02, 1.34], [3.95, 4.02, 5.86], [5.43, 0.5, 10.43], [3.96, 9.11, 7.51], [9.45, 6.95, 8.78], [2.9, 9.84, 0.37], [9.07, 9.68, 9.04], [3.64, 4.43, 8.64], [6.38, 3.46, 7.92], [7.01, 8.74, 6.92], [2.42, 2.27, 10.12], [4.03, 6.49, 4.39], [8.41, 3.34, 1.23], [7.49, 1.37, 6.77], [6.08, 4.58, 2.43], [0.77, 5.24, 7.84], [3.48, 4.53, 1.29], [9.2, 6.81, 5.77], [7.31, 10.42, 4.39], [5.79, 2.99, 0.27], [5.15, 9.65, 3.07], [4.59, 7.27, 1.54], [0.17, 8.54, 0.29], [10.19, 10.39, 4.37], [7.45, 7.96, 1.04], [1.25, 7.76, 5.21], [0.76, 3.58, 1.86], [2.14, 10.26, 6.02], [1.77, 9.63, 2.83], [2.81, 6.66, 6.97], [6.02, 8.51, 9.53], [1.36, 8.6, 8.35], [1.63, 2.54, 7.2], [9.99, 7.72, 3.09], [3.37, 1.91, 2.07], [6.46, 5.65, 10.24]], "Zn": [[3.89, 0.19, 6.61], [3.67, 0.94, 0.36], [7.36, 3.34, 3.52], [2.21, 3.45, 5.43], [3.54, 9.09, 2.17], [3.07, 8.87, 9.43], [9.59, 2.03, 0.02], [5.99, 1.85, 9.06], [10.22, 3.52, 4.62], [5.45, 6.32, 3.12], [1.06, 10.09, 1.02], [6.85, 8.67, 5.09], [6.94, 9.1, 2.44], [10.23, 5.41, 9.64], [9.32, 0.63, 2.68], [0.29, 6.13, 6.17], [8.35, 7.47, 7.37], [7.81, 9.36, 10.42], [5.5, 5.01, 8.7], [1.49, 1.82, 2.59], [8.63, 0.61, 8.19], [2.14, 6.28, 3.93]]}}, "density": {"method": "The volume that VASP's r²SCAN+rVV10 gave after the learned potential's quench.", "known_error": "It was 4% from the measured density (root mean square) in 45 oxide glasses and dense films.", "g_per_cm3": 5.26}, "thermal_conductivity": {"method": "Calculated by the harmonic theory of Allen and Feldman, in r²SCAN+rVV10 without spin, by our plane-wave PAW DFT code. That relaxed the cell's atoms again at its volume, to 0.003 eV/Å, and found its force constants by perturbation theory, at 500 eV and Γ. They were interpolated to 4×4×4 wavevectors, with the long-ranged forces of the Born charges. A mode's diffusivity sums its couplings to the others by the heat flux, and we gave that sum's delta function a Gaussian's standard deviation of 1 meV, which is four spacings of the lower half of the modes. The modes have Bose–Einstein statistics, and the structure is frozen at every temperature. Anharmonicity, the long free paths of sound waves, any electrons' heat and a film's interfaces are left out.", "known_error": "It usually reads low, and it failed its check on films. For about 55 bulk oxide glasses at room temperature, it gave a median 0.8 of the measured value, and 0.65 to 1.1 for eight in ten. About a quarter of those were measured as diffusivities, which we multiplied by our own heat capacities. For 19 oxide and nitride films the median was 0.8 too, but that range was 0.5 to 1.6, and it predicted the changes between one laboratory's films no better than assuming none. In–Zn and In–Ga–Zn oxides read 0.45 to 0.75, and no oxide of Hf or Zr could be checked. Other temperatures are nearly unchecked, and the cold values can be much lower still, as Si₃N₄'s was at 100 K.", "at_300_k_w_per_m_k": 0.756, "along_x_y_and_z_at_300_k_w_per_m_k": [0.774, 0.667, 0.827], "by_temperature_w_per_m_k": {"100 K": 0.456, "150 K": 0.581, "200 K": 0.662, "250 K": 0.717, "300 K": 0.756, "400 K": 0.803, "500 K": 0.829, "600 K": 0.845}}, "dielectric_response": {"method": "Perturbation theory in r²SCAN+rVV10 by our DFT code, on a shifted 2×2×2 mesh, with the ions' part from the harmonic modes at Γ. One soft mode can dominate that part in a cell.", "known_error": "These weren't themselves checked against measurements. In 356 oxide cells both constants were a median 2% above those of a method in VASP, whose static constant erred by about 25% against measured oxides. That one was 1.6 to 1.8 times too high for five of nine films with much La or Zr, and only 0.4 to 0.6 of the four highest measured constants, those of Nb₂O₅, SrTa₂O₆, LaLuO₃ and a bismuth borate.", "electronic_dielectric_constant": 3.73, "static_dielectric_constant": 11.7, "mean_born_charges_e": {"Ga": 2.82, "O": -1.97, "Zn": 2.11}}, "run_times": ["r²SCAN+rVV10 relaxation, perturbation theory with a field and Allen–Feldman sums in our DFT code (99 atoms): 581 s on 16 vCPUs (AMD EPYC)."]}